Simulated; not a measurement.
{"formula": "CaIrSi2", "space_group": "Cmcm", "property": "orbital make-up of the electronic states", "method": {"name": "r²SCAN, with Löwdin's projections of the states", "program": "our DFT code", "known_error": "In our tests on 61 crystals, our DFT code and VASP agreed within 0.05 eV on a centre and 1 point on a share nine times in ten, but another choice of orbitals often changes a share by 10 to 60% of itself, and typically moves a centre by 0.1 eV, or by 0.3 for an early metal's d and 0.7 for a metal's p."}, "notes": ["Our DFT code projects the states on free atoms' orbitals, made orthogonal by Löwdin's method, and our own script averages over energy, so counts and shares are approximate.", "A shell's centre is the mean energy of the middle 80% of its filled states, over all its element's atoms, and its marks are the means around their 10% and 90% points. Its count includes its share of the bonds, so a formally empty shell has one too.", "Energies are from the Fermi level, and states are counted down to −12 eV, or −17 for Si 3p. A shell may have gaps between its marks, so its centre is a mean and needn't be a level. Weight in a distant band can pull a mark far out, and the centre too.", "Densities of states are of both spins, and are converged to about 5%, except beside narrow peaks and in dips. Those at the Fermi level are averaged over about 0.1 eV, so beside a steep edge they take in its tail.", "The rest of the states lies in shells that aren't named, such as most elements' outer s, or in no orbital, as between the atoms. Most metals' empty p shells aren't projected on, so their neighbours' counts and shares take in part of that weight.", "The empty d shell of Ca is projected on for the shares, and not for the counts.", "The d shell of Ca is wide enough to take in part of the neighbours' states, so its weight at the Fermi level can be too high.", "These states are calculated without spin–orbit coupling, which would split Ir 5d."], "caution": "The crystal's structure or ground state is in some doubt; see the notes after the results.", "structure": {"cell": {"a": 4.313, "b": 17.339, "c": 3.911}, "sites": [["Ca", "4c", 0, 0.1047, 0.25], ["Ir", "4c", 0, 0.3235, 0.25], ["Si", "4c", 0, 0.4604, 0.25], ["Si", "4c", 0, 0.7544, 0.25]], "relaxed_in": "r²SCAN", "starting_structure": "a calculated one from the Open Quantum Materials Database"}, "values": {"filled_shells": {"Ir 5d": {"electrons_per_atom": 8.3, "centre_eV": -3.4, "lower_mark_eV": -5.8, "upper_mark_eV": -1.4}, "Si 3p": {"electrons_per_atom": 3.0, "centre_eV": -3.75, "lower_mark_eV": -7.6, "upper_mark_eV": -0.8}}, "states_at_the_fermi_level_per_eV_per_atom": 0.39, "mean_states_per_eV_per_atom_in_ranges_from_the_fermi_level": {"−1.5 to 0 eV": 0.41, "−0.3 to 0 eV": 0.39, "0 to 0.3 eV": 0.37, "0 to 1.5 eV": 0.37}, "shares_at_the_fermi_level_percent": {"Si 3p": 40, "Ir 5d": 25, "Ca 3d": 19, "the rest": 16}, "states_at_the_fermi_level_per_eV_per_atom_of_its_element": {"Ca 3d": 0.29, "Ir 5d": 0.39, "Si 3p": 0.31}}, "ground_state": {"method": "r²SCAN", "program": "our DFT code", "energy_above_hull_meV_per_atom": 19, "magnetic_order": "none"}, "notes_on_the_results": {"notes": ["Within 1.5 eV of the Fermi level the density of states, per eV and atom and averaged over about 0.1 eV, is highest (0.45) at −0.75 eV. Within 1.5 eV of the Fermi level it is lowest (0.33) at the upper end of that range.", "The remaining notes are on the crystal's structure and ground state.", "Learned potentials relaxed some other structures of this formula and put them higher, and DFT didn't calculate them, so one may still be lower."]}, "run_times": {"this_property": ["Our DFT code, r²SCAN single point with density of states, 2 runs (8 atoms, 9×9×9 k-mesh, 4,352-point k-mesh for the density of states): 18 to 21 s each on 16 vCPUs (AMD EPYC).", "Of these, the runs added for the analysis of the shells (methods run: r²SCAN) used 4.8 vCPU-minutes.", "Of these, the runs added for the analysis of the Fermi level (methods run: r²SCAN) used 5.6 vCPU-minutes.", "A calculation may also rest on runs that weren't added for it."]}}